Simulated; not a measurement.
{"formula": "Ca6Au5Zn", "space_group": "Immm", "property": "electric field gradients and quadrupole couplings", "method": {"name": "r²SCAN", "program": "dft", "known_error": "In our tests on 74 crystals, 83 quadrupole couplings of various elements lay typically 10% from the measured ones, and within 25% four times in five, though small ones can be far off."}, "notes": ["Spin–orbit coupling is left out, which can move the gradients at and beside Au. In our tests it moved some heavy elements' by next to nothing, and Bi's in Bi₂Se₃ by over half."], "caution": "Some of these results are doubtful; see the notes after them.", "values": {"sites": null}, "structure": {"cell": {"a": 5.113, "b": 7.204, "c": 15.329}, "sites": [["Ca", "4g", 0, 0.2462, 0], ["Ca", "8l", 0, 0.2517, 0.3317], ["Au", "2b", 0, 0.5, 0.5], ["Au", "4i", 0, 0, 0.1674], ["Au", "4j", 0.5, 0, 0.3392], ["Zn", "2c", 0.5, 0.5, 0]], "relaxed_in": "r²SCAN", "starting_structure": "a calculated one from the Alexandria database"}, "ground_state": {"method": "r²SCAN", "program": "dft", "energy_above_hull_meV_per_atom": 50, "magnetic_order": "none"}, "notes_on_the_results": {"notes": ["The gradients are for atoms at rest. Vzz is the tensor's principal value of largest size, in 10²¹ V/m², and η its asymmetry. C_Q is the size of eQVzz/h, for ¹⁹⁷Au, which has spin 3/2 and Q = +547 mb (Stone, IAEA, INDC(NDS)-0833, 2021). A site's number counts its element's sites in the structure's order. None is given as a value, since a gradient at Au didn't settle.", "At Au1, Vzz = −8.84 along b and η = 0.29, so ¹⁹⁷Au has C_Q = 117 MHz and its NQR line at 59.3 MHz. A coarser mesh of k-points changes it by 7%.", "The gradient at Au2 didn't settle, since its Vzz of about −0.49 changes by 0.53 on a coarser mesh of k-points.", "At Au3, Vzz = +5.55 along b and η = 0.64, so ¹⁹⁷Au has C_Q = 73.4 MHz and its NQR line at 39.1 MHz. A coarser mesh of k-points changes it by 13%.", "By Löwdin's projections, Au1's d orbitals hold 9.71 electrons, and dxy + dx²−y² − (dxz + dyz)/2 − dz² is 0.00, with z along the axis of Vzz; Au3's d orbitals hold 9.70 electrons, and dxy + dx²−y² − (dxz + dyz)/2 − dz² is 0.00, with z along the axis of Vzz. These counts move charge from anions to cations, so they compare only between sites with like neighbours, and to about 0.03 electron. A positive imbalance makes Vzz more positive, but uneven p orbitals, which aren't counted, often outweigh it.", "Vzz at other sites: Ca1 −0.21, Ca2 +0.16, Zn +0.48. Vzz at Ca and Zn is unsure, since it changes much with the k-points.", "At another element's site that isn't called unsure, a coarser mesh of k-points may change the gradient by up to a quarter, or by 0.04 × 10²¹ V/m² where it is small.", "The remaining notes are on the crystal's structure and ground state.", "The crystal's relaxation began in space group C2/m with 12 atoms in the primitive cell, and ended within 0.03 Å of the higher symmetry of space group Immm."]}, "run_times": {"this_property": ["r²SCAN single point with electric field gradients, 2 runs (12 atoms, 800 eV cutoff): 25 s (320 k-points) and 49 s (648 k-points) on 16 vCPUs (AMD EPYC).", "r²SCAN single point (12 atoms, 320 k-points): 17 s on 16 vCPUs (AMD EPYC).", "Together these used 24 vCPU-minutes."]}}